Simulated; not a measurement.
{"formula": "LaCu2CmO4", "space_group": "P-3m1", "property": "relaxed structure and formation energy", "method": {"name": "r²SCAN", "program": "dft", "known_error": "On compounds of Pa to Cm in our tests, with or without rVV10, it missed over 50 measured formation enthalpies by 0.07 to 0.08 eV per atom and 147 volumes by 2.2% on average."}, "notes": ["DFT took every step of the relaxation. No distortion of lower symmetry was looked for, except any that an order of spins or orbitals brings, so the crystal may be unstable against one.", "The values with spin–orbit coupling rest on a further run, with no atom moved and the spins started along c. All the others leave it out. With Pa to Cm we haven't tested the coupling's effect on the formation energy against measurement, and it can differ much between functionals and between programs.", "The hull is built from a list of measured and predicted phases of these elements, in the same method. Most of those were relaxed by a learned potential and then loosely by DFT, which in a few left the potential's cell as it was.", "In our tests the cohesive energies of 22 transition metals missed by 0.4 eV per atom on average, and a compound carries its elements' errors in proportion.", "In our tests the cohesive energies of Th to Cm missed by up to 1 eV per atom.", "The density takes Cm's mass number as 247.", "A label such as O1 counts that element's sites, in the structure's order.", "Our list of phases has no other structure of this formula, so none was compared.", "Nearly all the compounds of Cm from which the hull is built are copies of like elements' compounds, so a missing competing phase is likelier than usual.", "r²SCAN binds monovalent Cu in oxides too weakly against divalent Cu and the metal, by about 0.1 eV for each Cu atom in our test against measurement. So it makes Cu₂O unstable against CuO and Cu, though the real one is stable.", "Curium has no stable isotope, so this crystal is radioactive.", "A non-collinear magnetic order, of which none was calculated, may be lower.", "Its gap is called direct or indirect in the zone of the magnetic cell, which is 4 times as large as the crystal's primitive cell and folds its bands.", "The gap in r²SCAN is typically 20 to 30% too narrow, by our tests.", "With spin–orbit coupling a gap in r²SCAN is usually too narrow, so it needn't be nearer the real one than the gap without.", "r²SCAN can choose the wrong magnetic order, or give one to a crystal that really has none."], "caution": "Some of these results are doubtful; see the notes after them.", "structure": {"cell": {"a": 3.78, "c": 11.299}, "sites": [["La", "1a", 0, 0, 0], ["Cu", "2d", "1/3", "2/3", 0.2529], ["Cm", "1b", 0, 0, 0.5], ["O", "2d", "1/3", "2/3", 0.0938], ["O", "2d", "1/3", "2/3", 0.4119]], "relaxed_in": "r²SCAN", "before_relaxation": {"source": "a guess, made by putting other elements into another crystal's structure, with its cell estimated from like compounds, by learned potentials and a fit to DFT's volumes", "space_group": "P-3m1", "cell": {"a": 3.765, "c": 11.257}, "sites": [["La", "1a", 0, 0, 0], ["Cu", "2d", "1/3", "2/3", 0.2516], ["Cm", "1b", 0, 0, 0.5], ["O", "2d", "1/3", "2/3", 0.0929], ["O", "2d", "1/3", "2/3", 0.4103]]}}, "values": {"formation_energy_eV_per_atom": -2.414, "energy_above_hull_meV_per_atom": 39, "cohesive_energy_eV_per_atom": 5.77, "band_gap_eV": 2.6, "gap_is_direct": false, "least_direct_gap_eV": 2.62, "density_g_per_cm3": 6.85, "volume_Å3_per_atom": 17.48, "magnetic_order": "antiferromagnetic", "kind_of_order_is_decided_in_this_method": true, "net_moment_μB_per_formula_unit": 0.0, "formation_energy_with_spin_orbit_eV_per_atom": -2.404, "band_gap_with_spin_orbit_eV": 2.44, "dimensions_of_bonding": 3, "is_polar": false, "nearest_neighbours_Å": {"Cu–O": 1.8, "Cm–O": 2.4, "La–O": 2.43}, "neighbours": {"La": "6 O at 2.43 Å [LaO₆ octahedron, angles 78 to 102°]", "Cu": "2 O at 1.80 Å (180° apart)", "Cm": "6 O at 2.40 Å", "O1": "1 Cu at 1.80 Å and 3 La at 2.43 Å", "O2": "1 Cu at 1.80 Å and 3 Cm at 2.40 Å"}, "shortest_distances_of_other_pairs_Å": {"Cu–Cm": 3.54, "La–Cu": 3.6, "La–La": 3.78, "Cu–Cu": 3.78, "Cm–Cm": 3.78}, "lowest_mixture_of_other_formulas": [{"formula": "CuCm2O4", "space_group": "I4/mmm", "share_of_atoms": 0.438, "formation_energy_eV_per_atom": -2.732, "structure_is_by_analogy": true}, {"formula": "La2CuO4", "space_group": "I4/mmm", "share_of_atoms": 0.438, "formation_energy_eV_per_atom": -2.874, "structure_is_from": "the Materials Project"}, {"formula": "Cu", "share_of_atoms": 0.125}], "energy_above_that_mixture_meV_per_atom": 39}, "notes_on_the_results": {"notes": ["Through its 6 O, La shares edges with 6 La. Through its 6 O, Cm shares edges with 6 Cm. That count leaves out Cu.", "The formation energy is relative to double hcp La, fcc Cu, antiferromagnetic distorted double hcp Cm and O₂ molecules.", "The relaxed crystal is itself among the listed phases, one built by analogy with a form of LaNdCu₂O₄.", "Its band edges weren't searched for again with spin–orbit coupling, so its gap with that may be too wide."]}, "run_times": {"relaxation_and_ground_state": ["r²SCAN single point, 8 runs (spin-polarised): from 23 s (8 atoms, 72 k-points, light settings) to 1.9 min (8 atoms, 576 k-points) on 4 vCPUs, summing to 6.5 min.", "r²SCAN single point, 3 runs (spin-polarised): from 25 s (32 atoms, 24 k-points, light settings) to 2.0 min (32 atoms, 144 k-points) on 16 vCPUs (Intel Xeon), summing to 3.2 min.", "r²SCAN relaxation (8 atoms, 72 k-points, spin-polarised, 7 steps): 84 s on 4 vCPUs (Intel Xeon).", "r²SCAN relaxation (16 atoms, 288 k-points, spin-polarised, 4 steps): 3.7 min on 16 vCPUs (Intel Xeon).", "r²SCAN single point with band energies, 3 runs (32 atoms, spin-polarised): from 23 s (15 k-points, bands at 11 k-points) to 2.5 min (144 k-points, bands at 34 k-points) on 16 vCPUs, summing to 3.9 min.", "r²SCAN+SOC single point with band energies (32 atoms, 15 k-points, bands at 11 k-points): 3.9 min on 16 vCPUs (AMD EPYC).", "Together these used 4.5 vCPU-hours."]}}